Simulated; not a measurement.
{"formula": "C16H12MnN8", "space_group": "C2/c", "property": "band gap", "method": {"name": "HSE06, without phonons or spin–orbit coupling", "program": "dft", "known_error": "We have no test on such magnets, and in our tests on 44 magnetic insulators of 3d metals HSE06 missed the measured gap by 0.7 eV on average."}, "notes": ["Excitations within a partly filled d shell can absorb light far below this gap.", "Coordinates of k are in the reciprocal axes of the conventional cell.", "The remaining notes are on the crystal's structure and ground state.", "r²SCAN+rVV10 can choose the wrong magnetic order, or give one to a crystal that really has none."], "caution": "The crystal's structure or ground state is in some doubt; see the notes after the results.", "structure": {"cell": {"a": 16.595, "b": 9.605, "c": 11.825, "beta": 119.59}, "sites": [["Mn", "4c", 0.25, 0.25, 0], ["C", "8f", 0.044, 0.1622, 0.9503], ["C", "8f", 0.0516, 0.1529, 0.2707], ["C", "8f", 0.104, 0.282, 0.3395], ["C", "8f", 0.0847, 0.3592, 0.4232], ["C", "8f", 0.1098, 0.1744, 0.6998], ["C", "8f", 0.1346, 0.4792, 0.4799], ["C", "8f", 0.1752, 0.3303, 0.3195], ["C", "8f", 0.2206, 0.4527, 0.378], ["N", "8f", 0.0407, 0.1229, 0.5971], ["N", "8f", 0.123, 0.1905, 1.0033], ["N", "8f", 0.178, 0.2119, 0.791], ["N", "8f", 0.2006, 0.4721, 0.9564], ["H", "8f", 0.0612, 0.1354, 0.187], ["H", "8f", 0.0301, 0.328, 0.4429], ["H", "8f", 0.0842, 0.0634, 0.3351], ["H", "8f", 0.1209, 0.5412, 0.5452], ["H", "8f", 0.194, 0.2749, 0.256], ["H", "8f", 0.2742, 0.5053, 0.8606]], "relaxed_in": "r²SCAN+rVV10", "starting_structure": "a measured one from the Crystallography Open Database"}, "values": {"band_gap_eV": 3.82, "gap_type": "direct", "valence_top_at": "zone-boundary point k = (0.5, 0.5, 0)", "conduction_bottom_at": "zone-boundary point k = (0.5, 0.5, 0)", "least_direct_gap_eV": 3.82}, "ground_state": {"method": "r²SCAN+rVV10", "program": "dft", "energy_above_hull_meV_per_atom": 234, "band_gap_eV": 2.21, "magnetic_order": "antiferromagnetic"}, "notes_on_the_results": {"notes": ["The valence bands are as high at the zone-boundary point k = (1, 0, −0.5), to within 0.01 eV.", "The remaining notes are on the crystal's structure and ground state.", "The crystal's relaxation moved far from the starting structure.", "Its volume ends 8% smaller and its cell's c ends 10% shorter than in the measured structure from which it began. The calculation leaves out thermal and zero-point expansion."]}, "run_times": {"this_property": ["HSE06 single point with band energies (74 atoms, 8 k-points, bands at 2 k-points, spin-polarised): 74 s on 32 vCPUs (AMD EPYC)."]}}